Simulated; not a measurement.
{"subject": "a clean grain boundary", "material": "Mo (bcc)", "boundary": "Σ5 (310)[001] symmetric tilt boundary", "method": "Plane-wave PAW DFT in our DFT code, at 0 K, without vibrations or spin–orbit coupling. The cell is a periodic bicrystal of 26 atoms, with two equivalent boundaries about 13 Å apart. r²SCAN relaxed its atoms (to 0.01 eV/Å, from a shaken start in place of the program's test for saddles) and its third vector, with the other two held at r²SCAN's bulk lattice. The boundary's energy is the bicrystal's excess over the perfect crystal, on the same k-points in the plane. The work of separation is the energy to part one boundary into two faces in the same repeat, so it has no plastic work and no larger reconstruction. The faces are as the cut leaves them, and may keep part of the boundary. r²SCAN relaxed the faces on a coarser mesh, and their energy is on the bicrystal's. The values in PBEsol and RPBE are single points on r²SCAN's structures, scaled evenly to each method's own bulk volume. The bicrystal's mesh has 210 k-points, a Gaussian smearing of 0.15 eV is extrapolated to none, and the smooth cutoff's middle is 450 eV in r²SCAN, 450 eV in PBEsol and 450 eV in RPBE. The search for lower electronic states was on for these energies.", "search": "Potentials only proposed the structures. 1,734 trials, many with annealing, varied the grains' slide and the boundary's number of atoms, in repeats of up to 6 coincidence cells. Most ran on the learned potential NEP89, and the learned potential PET-MAD ranked the best. The first two searches, which were independent, ended on the same energy. r²SCAN relaxed 2 candidates, and this is the lowest that ended soundly, or the simplest within 0.003 J/m² plus 0.7% of it. The cut is the weakest that the potential found among 10 flat and wavy ones.", "lab_check": "This sort missed its lab check, of clean boundaries in metals. The median of three of our higher-energy boundaries stood for a polycrystal. The energies were measured hot, and ours are at 0 K. Works of separation are unchecked.", "our_tests": "These are of samples from all our crystals. Of 62 boundaries searched again, about three times as long and from other seeds, 4 fell by 3 to 5% in energy and no other by over 1%. In 30, grains 1.7 times as thick changed the energy by 1.3% on average (at most 6.5%), and the excess volume by 0.03 Å (10% of its mean). Relaxing 13 again, with no symmetry and the program's own tolerances and test for saddles, left 12 within 0.5%, while one grain of the other transformed. On six, VASP's r²SCAN was within 3% of our DFT code's in the work of separation, and in the energy within 4%, or 0.003 J/m² for a twin of 0.02.", "geometry": {"relation": "The upper grain is the lower one turned by 180° about the boundary's normal.", "disorientation_deg": 36.9, "lower_grain's_directions": {"x": "[001]", "y": "[1-30]"}, "r²SCAN_lattice_constants_A": [3.151, 3.151, 3.151], "in_series": ["symmetric tilt about [001], at 36.9° (the tilt angle, which is 0° on (100))", "the misorientation of the (310) twin, on other planes through [001], at 0.0° (the plane's inclination to (310))"]}, "boundary_energy_J_m2": {"r²SCAN": 1.835, "PBEsol": 1.798, "RPBE": 1.643}, "work_of_separation_J_m2": {"r²SCAN": 4.9, "PBEsol": 5.16, "RPBE": 4.23}, "agreement": "The methods agree on the sign of the boundary's energy, and span 10% of r²SCAN's value. The methods agree on the sign of the work of separation, and span 19% of r²SCAN's value.", "r²SCAN_form": {"about": "A bond joins atoms within 3.8 Å. An atom is disturbed if its nearest shells, of twelve or more atoms, lie, as a root mean square, over a tenth of the shortest bond from their places in either grain. A hole's radius is the distance from its middle to the nearest nucleus. Counts are for one boundary.", "excess_volume_A3_per_A2": 0.24, "repeat_in_coincidence_cells": 1, "repeat's_area_A2": 15.7, "the_boundary's_plane_is": "no mirror or glide plane", "disturbed_atoms_per_nm2": 31.9, "net_bonds_missing_per_nm2": 12.7, "bonds_cut_in_separation_per_nm2": 51.0, "shortest_distances_A": {"bicrystal": {"Mo–Mo": 2.53}, "bulk": {"Mo–Mo": 2.73}}, "roomiest_hole's_radius_A": {"bicrystal": 2.19, "bulk": 1.76}}, "r²SCAN_sites": {"about": "The 4 most disturbed of the boundary's unlike sites, and then the bulk's.", "columns": ["element", "height_over_the_boundary_A", "in_each_repeat", "bonds", "shortest_bond_A", "mean_bond_A", "voronoi_volume_A3", "bader_charge_e"], "rows": [["Mo", 0.0, 1, 14, 2.63, 3.0, 17.3, 0.03], ["Mo", 1.19, 2, 13, 2.53, 2.93, 16.4, 0.01], ["Mo", 2.11, 2, 13, 2.63, 2.9, 16.0, -0.05], ["Mo", 3.11, 2, 14, 2.63, 2.91, 15.6, 0.01], ["Mo", "bulk", null, 14, 2.73, 2.91, 15.6, 0.0]]}, "r²SCAN_structure": {"about": "The relaxed bicrystal, in Cartesian Å. One boundary lies at z = 13.20, and the other at about 0.", "cell": [[3.151, 0.0, 0.0], [1.575, 4.982, 0.0], [0.0, 0.0, 26.391]], "atoms": ["Mo 1.58 4.44 0.00", "Mo 1.15 1.50 1.19", "Mo 2.83 3.50 2.11", "Mo 2.82 0.49 3.11", "Mo 1.25 2.50 4.12", "Mo 2.82 4.48 5.10", "Mo 2.82 1.49 6.09", "Mo 1.25 3.49 7.10", "Mo 1.25 0.50 8.10", "Mo 2.82 2.48 9.08", "Mo 4.39 4.49 10.09", "Mo 1.26 1.48 11.08", "Mo 2.73 3.48 12.00", "Mo 3.15 0.54 13.20", "Mo 3.57 3.48 14.39", "Mo 1.89 1.48 15.31", "Mo 1.91 4.49 16.31", "Mo 3.48 2.48 17.31", "Mo 1.90 0.50 18.30", "Mo 1.90 3.49 19.29", "Mo 3.48 1.49 20.30", "Mo 3.48 4.48 21.29", "Mo 1.90 2.50 22.27", "Mo 0.33 0.49 23.28", "Mo 3.47 3.50 24.28", "Mo 2.00 1.50 25.20"]}, "run_times": ["search for the boundary's low forms, on the learned potential NEP89 (in LAMMPS) and the learned potential PET-MAD, 2 runs: 462 to 562 s each on 16 vCPUs (AMD EPYC).", "r²SCAN relaxation of the bulk, in our DFT code (1 atoms): 12 s on 16 vCPUs (AMD EPYC).", "r²SCAN relaxation of one form of the boundary, with single points of it and of the perfect crystal, in our DFT code, 2 runs (26 atoms): 86 to 101 s each on 8 vCPUs (AMD EPYC).", "search for the boundary's lowest vacancy and self-interstitial, on the search's potentials (130 atoms): 36 s on 16 vCPUs (Intel Xeon).", "r²SCAN relaxation of the boundary's supercell, in our DFT code, 2 runs (130 atoms): 56 to 113 s each on 16 vCPUs (AMD EPYC).", "search for the weakest cut, on the learned potential PET-MAD (26 atoms): 22 s on 16 vCPUs (Intel Xeon).", "r²SCAN relaxation and single point of the cleaved cell, in our DFT code (26 atoms): 237 s on 16 vCPUs (AMD EPYC).", "r²SCAN single points of the bicrystal and the perfect crystal, in our DFT code (26 atoms): 233 s on 8 vCPUs (AMD EPYC).", "PBEsol relaxation of the bulk, in our DFT code (1 atoms): 13 s on 16 vCPUs (AMD EPYC).", "PBEsol single points of the bicrystal and the perfect crystal, in our DFT code (26 atoms): 116 s on 8 vCPUs (AMD EPYC).", "PBEsol single point of the cleaved cell, in our DFT code (26 atoms): 149 s on 16 vCPUs (AMD EPYC).", "RPBE relaxation of the bulk, in our DFT code (1 atoms): 13 s on 16 vCPUs (AMD EPYC).", "RPBE single points of the bicrystal and the perfect crystal, in our DFT code (26 atoms): 116 s on 8 vCPUs (AMD EPYC).", "RPBE single point of the cleaved cell, in our DFT code (26 atoms): 115 s on 16 vCPUs (AMD EPYC)."]}